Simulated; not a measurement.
{"formula": "HfRh6Sb", "space_group": "P4/mmm", "property": "Mössbauer parameters", "of": {"nucleus": "121Sb"}, "method": {"name": "r²SCAN", "program": "dft", "known_error": "In our tests its isomer shifts missed 16 measured ones by 0.5 mm/s on average, and its quadrupole couplings missed 83 measured ones of various elements, three of them Sb's, by 10% in the median."}, "notes": ["The parameters are for atoms at rest. Velocities are for the γ ray of 37.13 keV. The coupling is eQVzz, for the ground level's tabulated quadrupole moment Q of −543 mb (Stone, IAEA, INDC(NDS)-0833, 2021).", "The isomer shift is against InSb, from the density at the nucleus by a straight line that is fitted to the measured shifts of 16 sites. In our tests that line put InSb itself at +0.47 mm/s, and not at zero. How well it ranks similar crystals hasn't been tested.", "Spin–orbit coupling is left out, which can move the gradients at and beside Hf and Sb. In our tests it moved some heavy elements' by next to nothing, and Bi's in Bi₂Se₃ by over half."], "caution": "Some of these results are doubtful; see the notes after them.", "structure": {"cell": {"a": 5.542, "c": 3.925}, "sites": [["Hf", "1a", 0, 0, 0], ["Rh", "2f", 0, 0.5, 0], ["Rh", "4k", 0.2495, 0.2495, 0.5], ["Sb", "1c", 0.5, 0.5, 0]], "relaxed_in": "r²SCAN", "starting_structure": "a calculated one from the Alexandria database"}, "values": {"sites": {"Sb": {"isomer_shift_mm_per_s": 1.8, "quadrupole_coupling_mm_per_s": 0.02}}}, "ground_state": {"method": "r²SCAN", "program": "dft", "energy_above_hull_meV_per_atom": 4, "magnetic_order": "none"}, "notes_on_the_results": {"notes": ["At Sb, a coarser mesh of k-points changes the quadrupole coupling by 0.02 mm/s.", "So its gradient, in 10²¹ V/m², isn't given as a value: Vzz = −0.050 along c and η = 0.", "By Löwdin's projections, Sb's valence shell holds 1.54 s and 3.13 p electrons, of which the p orbital along the axis of Vzz holds 1.05 electrons, and the two across it 1.04 each on average. These counts move charge from anions to cations, so they compare only between sites with like neighbours, and to about 0.03 electron. In our tests an imbalance of under 0.2 electron followed the gradient poorly. In a few test crystals an s electron was worth about −19 mm/s of shift, and a p electron +1."]}, "run_times": {"this_property": ["r²SCAN single point with electric field gradients (8 atoms, 3,328 k-points): 18 s on 16 vCPUs (AMD EPYC).", "r²SCAN single point with electric field gradients (8 atoms, 1,568 k-points): 41 s on 4 vCPUs (AMD EPYC).", "r²SCAN single point (8 atoms, 784 k-points): 31 s on 4 vCPUs (AMD EPYC).", "Together these used 9.6 vCPU-minutes."]}}